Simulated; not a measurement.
{"material": "amorphous Al₆₄Si₂₉Mg₇ oxide", "nominal_atomic_percent": {"Al": 24.52, "Mg": 2.68, "O": 61.69, "Si": 11.11}, "how_its_cells_were_made": "The learned potential PET-MAD-S 1.6 cooled 6 melts of about 98 atoms (starting temperature 3400 to 4100 K) at 75 to 90 K/ps, with its pressure corrected to DFT's, to 45% of their starting temperature, and then to 300 K in a few ps. VASP, in r²SCAN+rVV10 without spin, then relaxed each glass's atoms and volume at 0 K. Springs kept the hot anions from pairing. So fast a quench leaves more disorder than a real glass has, and the composition may really crystallise or unmix.", "cells": 6, "density": {"method": "The volume that VASP's r²SCAN+rVV10 gave after the learned potential's quench.", "known_error": "It was 4% from the measured density (root mean square) in 45 oxide glasses and dense films.", "g_per_cm3": 2.89}, "thermal_conductivity": {"method": "Calculated by the harmonic theory of Allen and Feldman, in r²SCAN+rVV10 without spin, by our plane-wave PAW DFT code. That relaxed each cell's atoms again at its volume, to 0.003 eV/Å, and found its force constants by perturbation theory, at 500 eV and Γ. They were interpolated to 4×4×4 wavevectors, with the long-ranged forces of the Born charges. A mode's diffusivity sums its couplings to the others by the heat flux, and we gave that sum's delta function a Gaussian's standard deviation of 1.5 to 1.6 meV, which is four spacings of the lower half of the modes. The modes have Bose–Einstein statistics, and the structure is frozen at every temperature. Anharmonicity, the long free paths of sound waves, any electrons' heat and a film's interfaces are left out.", "known_error": "It usually reads low, and it failed its check on films. For about 55 bulk oxide glasses at room temperature, it gave a median 0.8 of the measured value, and 0.65 to 1.1 for eight in ten. About a quarter of those were measured as diffusivities, which we multiplied by our own heat capacities. For 19 oxide and nitride films the median was 0.8 too, but that range was 0.5 to 1.6, and it predicted the changes between one laboratory's films no better than assuming none. In–Zn and In–Ga–Zn oxides read 0.45 to 0.75, and no oxide of Hf or Zr could be checked. Other temperatures are nearly unchecked, and the cold values can be much lower still, as Si₃N₄'s was at 100 K.", "numerical_tests": "In tests on three to fourteen oxide cells each, other k-points, a higher cutoff or HSE06 moved the value at 300 K by under 2%. Twice the atoms moved Al₂O₃'s by 2%, and SiO₂'s by −1 ± 8%. VASP's force constants, with our own sum, agreed within 3% in two cells.", "cautions": ["Some of these results are doubtful; see the notes after them."], "at_300_k_w_per_m_k": 1.23, "its_standard_error_over_the_cells": 0.03, "by_cell_at_300_k_w_per_m_k": {"1": 1.24, "2": 1.2, "3": 1.28, "4": 1.23, "5": 1.33, "6": 1.12}, "thermal_diffusivity_at_300_k_mm2_per_s": 0.55, "by_temperature_w_per_m_k": {"100 K": 0.512, "150 K": 0.78, "200 K": 0.981, "250 K": 1.13, "300 K": 1.23, "400 K": 1.38, "500 K": 1.46, "600 K": 1.51}, "notes_on_the_results": {"cautions": ["In cells 1 and 2, some interpolated modes away from Γ are imaginary, and are left out.", "In cell 2, halving or doubling the Gaussian changes the value at 100 K by 15%."]}}, "minimum_thermal_conductivity": {"method": "Cahill and Pohl's formula, for comparison, with the speeds of sound from Voigt's averages of VASP's r²SCAN+rVV10 elastic constants. For those a learned potential proposed how the ions follow a strain.", "known_error": "For about 75 oxides and nitrides, the value at 300 K was a median 1.0 times the measured one, and 0.7 to 1.6 for eight in ten. Such cells' Young's moduli average about a fifth under the measured ones, so the speeds are probably a tenth low.", "longitudinal_and_transverse_speeds_km_per_s": [7.09, 3.95], "at_300_k_w_per_m_k": 1.3, "at_high_temperature_w_per_m_k": 1.6}, "thermodynamics": {"method": "Our harmonic sums over the same r²SCAN+rVV10 modes of our DFT code, at constant volume.", "known_error": "They weren't checked against measurements. They leave out anharmonicity, expansion, the glass transition and the configurational entropy.", "heat_capacity_j_per_g_k": {"100 K": 0.242, "150 K": 0.411, "200 K": 0.557, "250 K": 0.678, "300 K": 0.776, "400 K": 0.916, "500 K": 1.0, "600 K": 1.06}, "vibrational_entropy_at_300_k_j_per_k_and_mole_of_atoms": 13.6, "zero_point_energy_mev_per_atom": 94.5}, "vibrations": {"method": "Our sums over the same harmonic r²SCAN+rVV10 modes and Allen–Feldman diffusivities of our DFT code, with the cells pooled. A participation ratio is 1 where all atoms share a mode's energy equally.", "known_error": "They weren't checked against measurements. In four cells of various glasses, VASP's wavenumbers agreed within about 5 cm⁻¹ (root mean square). So small a cell describes the lowest band poorly, and overstates a localised mode's participation ratio.", "columns": ["per cent of the modes", "their mean diffusivity in mm²/s", "per cent of the conductivity at 300 K", "their mean participation ratio at Γ", "per cent of the infrared intensity at Γ, by the Born charges of every cell"], "by_wavenumber_per_cm": {"0 to 100": [3.3, 1.14, 10.6, 0.42, 0.4], "100 to 200": [11.5, 0.728, 23.1, 0.48, 2.0], "200 to 300": [14.3, 0.632, 23.1, 0.48, 3.9], "300 to 400": [13.9, 0.545, 17.4, 0.48, 7.9], "400 to 500": [11.6, 0.468, 10.8, 0.47, 10.6], "500 to 600": [10.1, 0.397, 6.7, 0.41, 10.0], "600 to 700": [8.8, 0.314, 3.8, 0.34, 11.8], "700 to 800": [8.0, 0.258, 2.3, 0.28, 14.3], "800 to 900": [6.1, 0.205, 1.1, 0.16, 13.5], "900 to 1000": [5.4, 0.175, 0.6, 0.14, 9.8], "1000 to 1100": [4.4, 0.164, 0.3, 0.1, 9.3], "1100 to 1200": [2.4, 0.17, 0.2, 0.07, 5.8], "1200 to 1300": [0.2, 0.112, 0.0, 0.03, 0.6]}}, "dielectric_response": {"method": "Perturbation theory in r²SCAN+rVV10 by our DFT code, on a shifted 2×2×2 mesh, with the ions' part from the harmonic modes at Γ. One soft mode can dominate that part in a cell, so these are medians over every cell.", "known_error": "These weren't themselves checked against measurements. In 356 oxide cells both constants were a median 2% above those of a method in VASP, whose static constant erred by about 25% against measured oxides. That one was 1.6 to 1.8 times too high for five of nine films with much La or Zr, and only 0.4 to 0.6 of the four highest measured constants, those of Nb₂O₅, SrTa₂O₆, LaLuO₃ and a bismuth borate.", "electronic_dielectric_constant": 2.64, "static_dielectric_constant": 7.75, "mean_born_charges_e": {"Al": 2.76, "Mg": 2.04, "O": -1.74, "Si": 3.13}}, "run_times": ["r²SCAN+rVV10 relaxation, perturbation theory with a field and Allen–Feldman sums in our DFT code, 6 runs (97 to 99 atoms): 276 to 434 s each on 16 vCPUs (AMD EPYC)."]}